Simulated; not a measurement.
{"formula": "IrS2", "space_group": "P-1", "property": "electric field gradients and quadrupole couplings", "method": {"name": "r²SCAN+rVV10", "program": "dft", "known_error": "These runs use's own PAW data, which differ from the ground state's."}, "notes": ["The gradients are for atoms at rest. Vzz is the tensor's principal value of largest size. A coupling is the size of eQVzz/h, for the isotope's tabulated quadrupole moment Q (Stone, IAEA, INDC(NDS)-0833, 2021). A site's number counts its element's sites in the structure's order.", "Spin–orbit coupling is left out, which can move the gradients at and beside Ir. In our tests it moved some heavy elements' by next to nothing, and Bi's in Bi₂Se₃ by over half.", "The remaining notes are on the crystal's structure and ground state.", "The ground state's two gaps alone don't show whether spin–orbit coupling has inverted the bands."], "caution": "Some of these results are doubtful; see the notes after them.", "values": {"sites": {"Ir": {"Vzz_1e21_V_per_m2": -23.3, "asymmetry": 0.29, "Vzz_axis": "towards a neighbouring S", "isotope": "191Ir", "quadrupole_coupling_size_MHz": 460, "highest_NQR_line_MHz": 233}, "S1": {"Vzz_1e21_V_per_m2": -8.18, "asymmetry": 0.45, "isotope": "33S", "quadrupole_coupling_size_MHz": 13.7, "highest_NQR_line_MHz": 7.08}, "S2": {"Vzz_1e21_V_per_m2": 9.94, "asymmetry": 0.97, "isotope": "33S", "quadrupole_coupling_size_MHz": 16.7, "highest_NQR_line_MHz": 9.55}}}, "structure": {"cell": {"a": 3.57, "b": 5.738, "c": 6.081, "alpha": 116.24, "beta": 102.2, "gamma": 96.04}, "sites": [["Ir", "2i", 0.1916, 0.2172, 0.4877], ["S", "2i", 0.1694, 0.4821, 0.2775], ["S", "2i", 0.4321, 0.0477, 0.7631]], "relaxed_in": "r²SCAN+rVV10", "starting_structure": "a calculated one from the Open Quantum Materials Database"}, "ground_state": {"method": "r²SCAN+rVV10", "program": "dft", "energy_above_hull_meV_per_atom": 111, "magnetic_order": "none"}, "notes_on_the_results": {"notes": ["By Löwdin's projections in the DFT code, Ir's d orbitals hold 7.72 electrons, and dxy + dx²−y² − (dxz + dyz)/2 − dz² is −0.24, with z along the axis of Vzz. These counts move charge from anions to cations, so they compare only between sites with like neighbours, and to about 0.03 electron. A positive imbalance makes Vzz more positive, but uneven p orbitals, which aren't counted, often outweigh it.", "The gradient at Ir is less sure than the known error says.", "At S1 and S2, a coarser mesh of k-points may change the gradient by up to a quarter, or by 0.04 × 10²¹ V/m² where it is small.", "Where the asymmetry is near 1, Vzz's sign and axis say little.", "The remaining notes are on the crystal's structure and ground state.", "The crystal lies 111 meV per atom above another structure of this formula, a measured one (COD 1538595) in space group Pnma.", "The ground state's bands, in r²SCAN+rVV10, touch or overlap only slightly, and that functional can close a real gap."]}, "run_times": {"this_property": ["r²SCAN+rVV10 single point with electric field gradients (6 atoms, 4,186 k-points): 31 s on 16 vCPUs (Intel Xeon).", "r²SCAN+rVV10 single point with electric field gradients on a coarser k-mesh as a check (6 atoms, 1,800 k-points): 94 s on 4 vCPUs (Intel Xeon).", "r²SCAN+rVV10 single point (6 atoms, 896 k-points): 11 s on 16 vCPUs (Intel Xeon).", "Together these used 17 vCPU-minutes."]}}